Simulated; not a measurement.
{"formula": "V15Au", "space_group": "Pmmm", "property": "Mössbauer parameters", "of": {"nucleus": "197Au"}, "method": {"name": "r²SCAN", "program": "dft", "known_error": "Those of linear gold(I) were 11 to 38% too small, and those of square-planar gold(III) up to 1.9 mm/s off, most of all where the measured one is near zero. These runs use the DFT code's usual PAW data, as the ground state did."}, "notes": ["The hyperfine field rests on the calculated magnetic order, leaves out its orbital and dipolar parts, which can be as large, and isn't given as a value. It has hardly been tested at this nucleus, and may be several times off.", "Spin–orbit coupling is left out, which can move the gradients at and beside Au. In our tests it moved some heavy elements' by next to nothing, and Bi's in Bi₂Se₃ by over half.", "The gradients are those of the magnetic state, whose order, uneven filling of the orbitals or slight distortion can give a site a gradient or an asymmetry that the structure's symmetry forbids.", "The line was fitted to shifts from −1.47 to +2.45 mm/s, so one outside that range may be further off."], "caution": "The crystal's structure or ground state is in some doubt; see the notes after the results.", "structure": {"cell": {"a": 4.783, "b": 4.76, "c": 9.58}, "sites": [["V", "1a", 0, 0, 0], ["V", "2k", 0.2504, 0.5, 0], ["V", "2l", 0.2579, 0.5, 0.5], ["V", "2s", 0.5, 0, 0.1275], ["V", "2s", 0.5, 0, 0.3746], ["V", "2t", 0.5, 0.5, 0.2518], ["V", "4u", 0, 0.2526, 0.2449], ["Au", "1c", 0, 0, 0.5]], "relaxed_in": "r²SCAN", "starting_structure": "a guess, made by putting other elements into another crystal's structure, and relaxing or resizing it with learned potentials"}, "values": {"sites": {"Au": {"isomer_shift_mm_per_s": null, "quadrupole_splitting_mm_per_s": 0.23, "Vzz_1e21_V_per_m2": 2.06, "asymmetry": 0.63, "Vzz_axis": "along c", "contact_hyperfine_field_T": null}}}, "ground_state": {"method": "r²SCAN", "program": "dft", "energy_above_hull_meV_per_atom": null, "magnetic_order": "ferrimagnetic", "kind_of_order_is_decided_in_this_method": false}, "notes_on_the_results": {"notes": ["The parameters are for atoms at rest. Velocities are for the γ ray of 77.3 keV. The splitting has the sign of eQVzz, for the ground level's tabulated quadrupole moment Q of +547 mb (Stone, IAEA, INDC(NDS)-0833, 2021).", "At Au the isomer shift comes out as +6.72 mm/s.", "At Au, a coarser mesh of k-points changes the quadrupole splitting by 0.01 mm/s.", "At Au the calculation gives a contact hyperfine field of size 1.1 T.", "By Löwdin's projections in the DFT code, Au's d orbitals hold 9.38 electrons, and dxy + dx²−y² − (dxz + dyz)/2 − dz² is −0.01, with z along the axis of Vzz. These counts move charge from anions to cations, so they compare only between sites with like neighbours, and to about 0.03 electron. A positive imbalance makes Vzz more positive, but uneven p orbitals, which aren't counted, often outweigh it.", "The isomer shift is against a source in Pt, from the density at the nucleus by a straight line that is fitted to the measured shifts of 12 sites. It misses those by nearly a fifth of their range, so the shift isn't given as a value.", "The remaining notes are on the crystal's structure and ground state.", "The magnetic order is undecided, since the lowest states are too close to rank with confidence. DFT often gives a metal weak moments that the real one lacks, so this one's may not be real.", "We don't give the energy above the hull, which is in doubt."]}, "run_times": {"this_property": ["r²SCAN single point with electric field gradients (16 atoms, 900 k-points, spin-polarised): 2.0 min on 16 vCPUs (Intel Xeon).", "r²SCAN single point with electric field gradients on a coarser k-mesh as a check (16 atoms, 448 k-points, spin-polarised): 3.7 min on 16 vCPUs (Intel Xeon).", "r²SCAN single point (16 atoms, 448 k-points, spin-polarised): 2.7 min on 16 vCPUs (AMD EPYC).", "Together these used 2.2 vCPU-hours."]}}